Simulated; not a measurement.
{"material": "amorphous SiO₂/largely crystalline HfO₂ with an oxide layer of 75% Sr and 25% Zr", "family": "dipole layers between amorphous silica and largely crystalline hafnia", "design": {"dopant": "Sr", "codopant": "Zr", "share": 25}, "added_cations_1e14_per_cm2": {"Sr": 5.44, "Zr": 1.81}, "method": "Learned potentials made this structure. NEP89 quenched the two films, and PET-MAD relaxed them, and then, with every mass set to 25 u, melted the middle of the stack at 5000 K, held it at 3200 K for 4.5 ps, cooled it to 1400 K in 9 ps and then to 100 K, and relaxed it. r²SCAN at 500 eV (PAW, Γ point, dipole correction) then relaxed it for up to 12 steps, towards 0.12 eV/Å. Atoms tagged 0 stayed where the potentials put them, and those tagged 2 moved as one body. The undoped stacks' and crystalline oxides' values were calculated beforehand in the DFT code, with the same PAW files. A threshold shift is the vacuum step of a blank, which is the same stack with a layer of HfO₂, less this stack's.", "check_against_measurements": "This method missed its check: for six elements, differences between mean shifts were 0.32 V off, where 0.25 was allowed and predicting no change gives 0.44. That supports a large change's direction, and not its size. The other quantities are unchecked. Measured with Sr alone, in other stacks: the most negative of five caps of unknown dose (Kirsch et al., Applied Physics Letters, 2008), whose shifts were 0.25 to 0.6 V in size (Sivasubramani et al., VLSI Symposium 2007). No measured shift was compared for Zr.", "limits": "There is no silicon channel, gate metal or fixed charge, and the layer was put at the interface by hand. The potentials have no explicit long-range electrostatics. PET-MAD's energies favour large dipoles more than r²SCAN's do, so it probably exaggerates differences between layers. The slab's free faces can set its gap. The melt's height is fixed by an assumed volume for each oxide, which the added thickness mostly repeats.", "note": "This is one small glass. Its step scatters from glass to glass by 0.6 to 1.2 V, depending on the layer, so only the mean of many is a prediction. A state's shares are as the DFT code divides it among the atoms, and another division would give other shares.", "zero_of_the_shifts": "The blank only adds HfO₂ to HfO₂, which should shift nothing, yet its vacuum step lies 0.26 ± 0.05 V from that of the stack with no layer, for an unknown cause. So the zero of these shifts is unsure by about that much, and those from the blank were mostly more negative than the measured ones.", "threshold_shift_of_all_cells_V": {"mean": -1.057, "standard_error": 0.075, "cells": 128, "mean_from_the_stack_with_no_layer": -0.793}, "r2SCAN": {"vacuum_step_hafnia_less_silica_eV": 0.288, "slab_gap_eV": 3.711, "highest_filled_state_shares": {"O": 0.95, "Si": 0.0, "Hf": 0.05, "Sr": 0.0, "Zr": 0.0}, "lowest_empty_state_shares": {"O": 0.68, "Si": 0.28, "Hf": 0.0, "Sr": 0.04, "Zr": 0.0}, "threshold_shift_V": -2.291, "largest_force_left_eV_per_angstrom": 0.064, "dopants": {"Sr": {"effective_coordination_number": 5.65, "oxygen_bond_angstrom": 2.543, "share_of_its_oxygens_on_Si": 0.61, "share_of_its_oxygens_on_Hf": 0.52}, "Zr": {"effective_coordination_number": 5.64, "oxygen_bond_angstrom": 2.098, "share_of_its_oxygens_on_Si": 0.25, "share_of_its_oxygens_on_Hf": 0.83}}, "Si_O_Si_bridges": 42, "oxygens_on_one_Si": 13, "O_O_bonds": 0}, "structure_from_the_learned_potentials": {"cell_angstrom": [10.5, 10.5, 30.0], "elements": "O O Si O Si Si Si O O O O Si O O O O O O O Si O Si O Si O Si Si O O Si O Si O O O O O Si O O Si O Si Si O O Si O O O O Si Si O O O Si O Si O O O O O O O O Si O Si Si O Hf O O Hf O Hf O O Hf O Hf O O O O O Hf Hf O O Hf O O O O Hf O O Hf O O O O O O O Hf Hf O O O O Hf O Hf O Hf Hf O O Hf Hf Hf O O Hf O O Hf O Hf O O O O Hf O Hf O O O O O Sr O Zr O Sr O O Sr Zr O Sr O Sr O O Sr O", "tags": "011100011011011010010101011011011011110001000101111110110001100010011101221111111222212112211211212112111122122121222221122211212222211122112121111111111111111111", "positions_angstrom": [[1.367, 3.552, 9.303], [0.192, 5.235, 11.104], [6.695, 5.121, 9.878], [3.311, 4.132, 13.888], [2.68, 0.043, 7.508], [1.785, 3.06, 7.807], [7.221, 2.867, 6.192], [5.098, 7.943, 13.313], [9.028, 9.799, 11.224], [1.906, 1.447, 7.74], [6.707, 8.434, 11.643], [5.147, 7.305, 11.709], [5.672, 4.278, 8.895], [3.386, 6.674, 15.208], [1.063, 0.545, 16.886], [3.459, 10.0, 8.854], [2.806, 1.606, 13.005], [0.466, 3.497, 6.882], [2.461, 7.602, 8.833], [9.096, 2.006, 14.004], [6.526, 1.433, 5.79], [3.006, 5.1, 12.597], [8.234, 2.994, 7.544], [7.387, 9.714, 10.913], [9.153, 5.465, 6.814], [0.972, 9.846, 15.807], [8.499, 10.245, 15.719], [6.089, 9.77, 7.024], [0.065, 2.584, 11.246], [1.434, 0.691, 13.207], [8.081, 5.749, 9.132], [0.076, 9.265, 11.161], [9.871, 6.045, 13.628], [5.876, 3.805, 6.404], [9.33, 2.93, 15.272], [6.836, 4.824, 13.545], [1.813, 10.232, 14.452], [0.979, 3.792, 10.844], [10.291, 7.312, 8.127], [7.688, 7.738, 7.602], [4.943, 3.433, 7.715], [1.487, 8.402, 16.284], [8.811, 6.591, 7.935], [9.366, 3.856, 6.662], [3.839, 0.305, 6.36], [4.015, 8.258, 10.964], [5.399, 0.698, 6.757], [0.048, 1.436, 13.584], [7.011, 3.92, 10.998], [6.794, 0.562, 11.49], [1.11, 10.251, 11.918], [0.299, 6.267, 12.359], [6.77, 3.558, 12.631], [5.242, 8.067, 8.814], [6.06, 6.349, 10.672], [8.132, 2.631, 12.832], [3.756, 8.474, 9.386], [8.5, 3.417, 5.272], [6.584, 8.789, 8.192], [2.463, 4.054, 11.498], [4.274, 5.935, 12.165], [1.533, 9.385, 7.211], [3.312, 3.668, 7.505], [7.314, 9.8, 9.241], [9.925, 9.601, 15.333], [0.505, 9.265, 9.604], [5.182, 1.82, 7.947], [4.752, 7.393, 14.834], [5.38, 2.624, 13.051], [3.859, 2.604, 13.817], [1.046, 8.33, 8.39], [0.081, 7.776, 11.774], [8.397, 9.648, 23.194], [4.899, 0.583, 24.721], [6.512, 4.283, 19.154], [1.376, 5.244, 19.277], [8.541, 4.097, 20.962], [4.749, 5.18, 19.069], [8.147, 1.6, 20.331], [4.902, 9.345, 21.105], [10.188, 2.667, 20.638], [10.145, 5.516, 22.912], [1.393, 4.396, 23.198], [3.147, 0.26, 22.909], [3.146, 5.507, 22.903], [8.225, 9.418, 20.986], [10.147, 0.265, 22.901], [4.858, 6.862, 20.339], [3.174, 2.755, 17.137], [6.647, 6.983, 24.294], [1.395, 0.582, 24.722], [10.192, 1.35, 18.972], [3.247, 8.189, 20.623], [1.392, 3.024, 24.672], [1.47, 1.525, 20.739], [7.794, 6.678, 20.128], [4.892, 3.025, 24.676], [8.531, 5.13, 18.953], [3.145, 2.981, 22.716], [8.097, 0.746, 14.462], [6.589, 2.882, 20.645], [8.394, 5.835, 24.728], [1.923, 6.683, 20.481], [3.053, 3.94, 19.129], [10.219, 6.193, 18.673], [1.598, 9.442, 20.979], [10.146, 8.238, 22.715], [6.646, 8.236, 22.711], [8.541, 10.438, 19.184], [10.147, 6.986, 24.3], [4.896, 5.834, 24.717], [4.999, 6.887, 17.842], [10.147, 2.989, 22.714], [8.521, 0.604, 17.088], [3.147, 6.98, 24.29], [3.146, 8.233, 22.707], [10.148, 1.732, 24.296], [6.648, 0.264, 22.904], [6.647, 1.73, 24.299], [3.273, 2.54, 20.603], [10.194, 9.411, 18.9], [8.398, 0.582, 24.722], [1.396, 9.647, 23.193], [3.147, 1.73, 24.3], [6.562, 8.149, 20.579], [4.789, 4.162, 21.05], [8.396, 8.277, 24.667], [3.21, 7.783, 17.13], [4.896, 8.275, 24.665], [8.398, 3.024, 24.669], [4.896, 4.392, 23.197], [6.647, 5.511, 22.906], [8.397, 4.399, 23.199], [6.109, 6.64, 15.299], [1.266, 4.097, 21.088], [2.434, 6.082, 17.753], [1.398, 8.276, 24.666], [4.898, 9.646, 23.193], [4.721, 8.7, 15.865], [10.039, 2.505, 17.231], [1.398, 5.834, 24.723], [1.343, 3.447, 16.71], [6.641, 2.985, 22.718], [5.054, 1.679, 20.434], [7.775, 6.236, 17.33], [10.109, 7.71, 20.499], [1.804, 6.114, 12.999], [6.629, 7.771, 17.077], [7.422, 9.058, 15.559], [6.741, 4.31, 16.03], [10.405, 3.762, 18.975], [4.643, 4.062, 17.228], [1.113, 5.737, 15.529], [1.419, 0.065, 19.186], [6.978, 9.08, 18.679], [7.805, 7.096, 13.63], [2.975, 1.45, 18.629], [8.557, 1.991, 10.298], [8.436, 3.572, 17.573], [2.91, 8.996, 18.729], [5.768, 10.474, 13.648], [4.036, 2.034, 15.316]]}, "structure_after_r2SCAN": {"cell_angstrom": [10.5, 10.5, 30.0], "elements": "O O Si O Si Si Si O O O O Si O O O O O O O Si O Si O Si O Si Si O O Si O Si O O O O O Si O O Si O Si Si O O Si O O O O Si Si O O O Si O Si O O O O O O O O Si O Si Si O Hf O O Hf O Hf O O Hf O Hf O O O O O Hf Hf O O Hf O O O O Hf O O Hf O O O O O O O Hf Hf O O O O Hf O Hf O Hf Hf O O Hf Hf Hf O O Hf O O Hf O Hf O O O O Hf O Hf O O O O O Sr O Zr O Sr O O Sr Zr O Sr O Sr O O Sr O", "tags": "011100011011011010010101011011011011110001000101111110110001100010011101221111111222212112211211212112111122122121222221122211212222211122112121111111111111111111", "positions_angstrom": [[1.367, 3.552, 9.303], [0.35, 5.554, 10.963], [6.683, 5.143, 9.867], [3.24, 4.271, 13.856], [2.68, 0.043, 7.508], [1.785, 3.06, 7.807], [7.221, 2.867, 6.192], [5.229, 8.142, 13.276], [9.041, 9.974, 11.167], [1.906, 1.447, 7.74], [6.841, 8.344, 11.533], [5.256, 7.401, 11.702], [5.672, 4.278, 8.895], [3.521, 6.828, 15.166], [1.137, 0.722, 16.804], [3.459, 10.0, 8.854], [2.793, 1.799, 12.921], [0.466, 3.497, 6.882], [2.461, 7.602, 8.833], [9.132, 2.129, 14.006], [6.526, 1.433, 5.79], [3.093, 5.298, 12.58], [8.234, 2.994, 7.544], [7.388, 9.742, 10.914], [9.153, 5.465, 6.814], [1.083, 10.002, 15.748], [8.619, 10.35, 15.706], [6.089, 9.77, 7.024], [0.063, 2.97, 11.364], [1.46, 0.842, 13.133], [8.081, 5.749, 9.132], [0.076, 9.403, 11.152], [10.015, 6.061, 13.588], [5.876, 3.805, 6.404], [9.433, 3.057, 15.249], [6.949, 4.962, 13.522], [1.884, 10.382, 14.36], [1.051, 4.051, 10.809], [10.291, 7.312, 8.127], [7.688, 7.738, 7.602], [4.943, 3.433, 7.715], [1.652, 8.586, 16.238], [8.811, 6.591, 7.935], [9.366, 3.856, 6.662], [3.839, 0.305, 6.36], [4.046, 8.279, 10.959], [5.399, 0.698, 6.757], [0.038, 1.519, 13.5], [7.03, 3.974, 10.995], [6.729, 0.518, 11.564], [1.135, 10.428, 11.815], [0.398, 6.451, 12.328], [6.788, 3.69, 12.634], [5.242, 8.067, 8.814], [5.976, 6.354, 10.583], [8.111, 2.709, 12.853], [3.756, 8.474, 9.386], [8.5, 3.417, 5.272], [6.584, 8.789, 8.192], [2.567, 4.327, 11.394], [4.454, 6.05, 12.328], [1.533, 9.385, 7.211], [3.312, 3.668, 7.505], [7.314, 9.8, 9.241], [10.037, 9.71, 15.287], [0.505, 9.265, 9.604], [5.182, 1.82, 7.947], [4.881, 7.559, 14.791], [5.368, 2.823, 13.014], [3.848, 2.763, 13.764], [1.046, 8.33, 8.39], [0.008, 7.982, 11.903], [8.508, 9.794, 23.159], [5.01, 0.73, 24.686], [6.619, 4.443, 19.101], [1.495, 5.387, 19.238], [8.65, 4.255, 20.912], [4.854, 5.32, 19.03], [8.24, 1.756, 20.29], [5.014, 9.486, 21.065], [10.307, 2.811, 20.612], [10.255, 5.662, 22.877], [1.503, 4.543, 23.163], [3.258, 0.406, 22.874], [3.256, 5.653, 22.868], [8.342, 9.558, 20.948], [10.258, 0.411, 22.866], [4.96, 7.02, 20.261], [3.268, 2.894, 17.117], [6.758, 7.129, 24.259], [1.506, 0.728, 24.687], [10.299, 1.483, 18.957], [3.359, 8.328, 20.6], [1.503, 3.17, 24.637], [1.577, 1.668, 20.712], [7.874, 6.829, 20.02], [5.002, 3.172, 24.641], [8.653, 5.247, 18.913], [3.255, 3.128, 22.681], [8.161, 0.866, 14.486], [6.696, 3.041, 20.607], [8.505, 5.982, 24.693], [2.036, 6.825, 20.44], [3.16, 4.071, 19.071], [10.336, 6.327, 18.653], [1.706, 9.586, 20.94], [10.256, 8.385, 22.68], [6.756, 8.383, 22.676], [8.65, 10.578, 19.161], [10.257, 7.132, 24.265], [5.007, 5.98, 24.682], [5.146, 7.013, 17.775], [10.258, 3.135, 22.679], [8.646, 0.712, 17.066], [3.258, 7.127, 24.256], [3.257, 8.379, 22.672], [10.258, 1.878, 24.261], [6.758, 0.41, 22.869], [6.758, 1.876, 24.264], [3.374, 2.694, 20.578], [10.306, 9.555, 18.864], [8.508, 0.728, 24.687], [1.507, 9.793, 23.158], [3.257, 1.876, 24.265], [6.67, 8.305, 20.55], [4.89, 4.322, 21.0], [8.506, 8.424, 24.632], [3.35, 7.935, 17.113], [5.006, 8.421, 24.63], [8.509, 3.17, 24.635], [5.006, 4.538, 23.162], [6.758, 5.658, 22.871], [8.507, 4.545, 23.164], [6.23, 6.799, 15.26], [1.384, 4.238, 21.044], [2.571, 6.233, 17.714], [1.509, 8.422, 24.631], [5.008, 9.792, 23.158], [4.833, 8.882, 15.806], [10.164, 2.631, 17.22], [1.509, 5.981, 24.688], [1.454, 3.601, 16.677], [6.752, 3.131, 22.684], [5.157, 1.848, 20.395], [7.959, 6.347, 17.231], [10.22, 7.855, 20.463], [1.932, 6.386, 12.898], [6.799, 7.877, 17.073], [7.546, 9.162, 15.548], [6.858, 4.446, 16.017], [10.529, 3.893, 18.933], [4.755, 4.17, 17.173], [1.281, 5.854, 15.488], [1.53, 0.196, 19.174], [7.092, 9.225, 18.64], [7.968, 7.206, 13.647], [3.069, 1.583, 18.592], [8.638, 2.049, 10.475], [8.535, 3.664, 17.562], [3.032, 9.138, 18.698], [5.752, 10.626, 13.884], [4.062, 2.15, 15.239]]}, "run_times": ["melt and quench of 2 cells with the learned potential PET-MAD, 64 runs (162 atoms): 3,407 to 6,170 s each on 4 vCPUs (AMD EPYC).", "r²SCAN relaxation, 128 runs (162 atoms): 111 to 1,262 s each on 16 vCPUs (AMD EPYC, Intel Xeon).", "HSE06 single point, 4 runs (162 atoms): 439 to 702 s each on 16 vCPUs (AMD EPYC)."]}